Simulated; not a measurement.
{"formula": "VNi6In", "space_group": "P4/mmm", "property": "relaxed structure and formation energy", "method": {"name": "r²SCAN", "program": "dft", "known_error": "On alloys and other crystals with few anions or none in our tests, it missed measured formation enthalpies by 0.05 eV per atom and volumes by 1.5% on average. Its competing phases and elements may have used any of our builds. Put on one zero, their energies agreed within 0.13 meV per atom in nine of ten, but about one magnetic run in fifty ended in another state."}, "notes": ["A learned potential took the relaxation's first steps, and DFT finished it. No distortion of lower symmetry was looked for, except any that an order of spins or orbitals brings, so the crystal may be unstable against one.", "The hull is built from a list of measured and predicted phases of these elements, in the same method. Most of those were relaxed by a learned potential and then loosely by DFT, which in a few left the potential's cell as it was.", "In our tests the cohesive energies of 22 transition metals missed by 0.4 eV per atom on average, and a compound carries its elements' errors in proportion.", "The states at the Fermi level are averaged over about 0.1 eV.", "A label such as Ni1 counts that element's sites, in the structure's order.", "The formation energy is relative to bcc V, ferromagnetic fcc Ni and tetragonal In.", "Our list of phases has no other structure of this formula, so none was compared."], "values": {"formation_energy_eV_per_atom": -0.162, "energy_above_hull_meV_per_atom": 5, "cohesive_energy_eV_per_atom": 4.54, "band_gap_eV": 0.0, "states_at_fermi_level_per_eV_per_atom": 0.17, "unenhanced_sommerfeld_coefficient_mJ_per_K2_per_mol_of_atoms": 0.4, "density_g_per_cm3": 9.2, "volume_Å3_per_atom": 11.69, "magnetic_order": "none", "dimensions_of_bonding": 3, "is_polar": false, "nearest_neighbours_Å": {"Ni–Ni": 2.45, "V–Ni": 2.45, "Ni–In": 2.55}, "neighbours": {"V": "12 Ni (8 at 2.45 and 4 at 2.55 Å) [cuboctahedron]", "Ni1": "8 Ni at 2.45 Å and 4 V at 2.55 Å [cuboctahedron]", "Ni2": "4 In at 2.55 Å and 8 Ni at 2.65 Å [cuboctahedron]", "Ni3": "2 V at 2.45 Å, 8 Ni (2 at 2.45, 4 at 2.55 and 2 at 2.65 Å) and 2 In at 2.65 Å [cuboctahedron]", "In": "12 Ni (4 at 2.55 and 8 at 2.65 Å) [cuboctahedron]"}, "shortest_distances_of_other_pairs_Å": {"V–In": 3.59, "V–V": 3.61, "In–In": 3.61}, "lowest_mixture_of_other_formulas": [{"formula": "VNi3", "space_group": "I4/mmm", "share_of_atoms": 0.5, "formation_energy_eV_per_atom": -0.223, "structure_is_from": "the Materials Project"}, {"formula": "NiIn", "space_group": "P6/mmm", "share_of_atoms": 0.25, "formation_energy_eV_per_atom": -0.222, "structure_is_from": "the Materials Project"}, {"formula": "Ni", "share_of_atoms": 0.25}], "energy_above_that_mixture_meV_per_atom": 5}, "structure": {"cell": {"a": 3.608, "c": 7.183}, "sites": [["V", "1a", 0, 0, 0], ["Ni", "1c", 0.5, 0.5, 0], ["Ni", "1d", 0.5, 0.5, 0.5], ["Ni", "4i", 0, 0.5, 0.2307], ["In", "1b", 0, 0, 0.5]], "relaxed_in": "r²SCAN", "before_relaxation": {"source": "a calculated one, made by putting other elements into a structure from the Materials Project or the Crystallography Open Database and relaxing it with the learned potential PET-OMat", "space_group": "P4/mmm", "cell": {"a": 3.64, "c": 7.266}, "sites": [["V", "1a", 0, 0, 0], ["Ni", "1c", 0.5, 0.5, 0], ["Ni", "1d", 0.5, 0.5, 0.5], ["Ni", "4i", 0, 0.5, 0.2309], ["In", "1b", 0, 0, 0.5]]}}, "notes_on_the_results": {"notes": ["The relaxed crystal is itself among the listed phases, one built by analogy with a form of VNi₆Ga.", "No lower state came from starting with parallel spins.", "Its electrons could fill whole bands, but these overlap the next by at least 1.12 eV."]}, "run_times": {"relaxation_and_ground_state": ["The learned potential PET-OMat, first guess at the structure, which DFT may not use (8 atoms): 5 s on 4 vCPUs (AMD EPYC).", "r²SCAN single point, 5 runs (8 atoms): from 5 s (384 k-points, light settings) to 9 s (384 k-points, spin-polarised, light settings) on 4 vCPUs (AMD EPYC), summing to 38 s.", "r²SCAN relaxation (8 atoms, 384 k-points, 5 steps): 9 s on 4 vCPUs (AMD EPYC).", "r²SCAN single point with band energies (8 atoms, 486 k-points, bands at 234 k-points): 14 s on 4 vCPUs (AMD EPYC).", "Together these used 4.4 vCPU-minutes."]}}